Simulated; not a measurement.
{"material": "amorphous Hf₆₃Y₃₇ oxide", "family": "amorphous high-κ oxides", "design": {"base": "Y", "second": "Hf", "second_percent": 63, "third": null, "third_percent": 0, "fourth": null, "fourth_percent": 0, "nitrogen": 0}, "nominal_atomic_percent": {"Hf": 22.38, "O": 64.48, "Y": 13.14}, "method": "One cell of this glass, which learned potentials quenched from the melt and DFT then relaxed. One cell's values scatter about the glass's. Springs kept the hot anions from pairing. So fast a quench leaves more disorder than a real glass has, and the composition may really crystallise or unmix. VASP then calculated the cells in r²SCAN+rVV10 at one k-point, without spin. A cell counts as relaxed if no force is over 0.15 eV/Å. A learned potential proposes how the ions follow a strain or a field, and directions in which it slides are pinned. That can leave one cell's modulus a fifth too high. The moduli are Voigt's averages, an upper bound. Neighbours are counted within 1.32 times the cation's usual distance to its three nearest anions, and their means are over the cations. The mean bond length averages each kind of bond's median. The formation energy is from the elements' crystals and molecules, whose runs had their own cutoff and k-meshes, with no correction. The electrons' responses are plain r²SCAN's. The spectrum is of independent electrons on a finer mesh, with the empty bands raised by HSE06's shift. Tauc's line is fitted where α is 30,000 to 200,000 per cm, and no gap is given where it ends well below the cells' lowest transitions. The index is at 633 nm, from ε∞ in a finite field, with that spectrum's dispersion.", "check_against_measurements": {"summary": "Against measurements on dense films and bulk glasses of oxides and oxynitrides, this method's mean error, and its root-mean-square error in a change, were: density 1% low and 5% (45 cases); Young's modulus 18% low and 21% (29 cases); index 1% high and 3% (34 cases); dielectric constant κ 3% low and 37% (76 cases); Tauc gap 13% low and 23% (31 cases, and 1 with no value). Over amorphous materials of all sorts, they were 1% high and 2% for 50 bond lengths, and 1% high and 13% for 53 coordination numbers. No formation energy or thermal conductivity was compared.", "properties": {"density": {"bar": "met", "least_change_taken_as_resolved": "12%"}, "Young's modulus": {"bar": "missed, with an error in a change of 21% (23% among films), against a bar of 11% and 64% for predicting no change", "least_change_taken_as_resolved": "26%"}, "refractive index": {"bar": "missed, with an error in a change of 4.1% among films, against a bar of 3.5% and 19% for predicting no change", "least_change_taken_as_resolved": "7%"}, "dielectric constant κ": {"bar": "missed, with an error in a change of 37% (45% among films), against a bar of 15% and 90% for predicting no change", "least_change_taken_as_resolved": "57%"}, "Tauc gap": {"bar": "missed, with an error in a change of 23%, against a bar of 9% and 39% for predicting no change", "least_change_taken_as_resolved": "26%"}, "mean bond length": {"bar": "missed, with an error in a change of 2.7% among films, against a bar of 2% and 22% for predicting no change", "least_change_taken_as_resolved": "4%"}, "mean coordination number": {"bar": "missed, with an error in a change of 13% (15% among films), against a bar of 10% and 69% for predicting no change", "least_change_taken_as_resolved": "17%"}}}, "atoms_in_the_cell": {"Hf": 22, "O": 62, "Y": 12}, "density_g_per_cm3": 8.448, "youngs_modulus_gpa": 186.357, "mean_coordination": 6.912, "mean_bond_length_angstrom": 2.202, "formation_energy_ev_per_atom": -3.856, "static_dielectric_constant": 23.418, "refractive_index": 2.093, "tauc_gap_ev": 5.496, "bulk_modulus_gpa": 163.359, "shear_modulus_gpa": 71.136, "electronic_dielectric_constant": 4.259, "hse06_gap_between_levels_at_gamma_ev": 5.49, "failures": [], "structure_from_the_learned_potential": {"cubic_cell_side_angstrom": 10.583, "positions_angstrom": {"Hf": [[5.465, 2.392, 4.998], [7.923, 4.619, 6.486], [0.384, 6.462, 7.983], [2.522, 1.018, 4.922], [7.63, 9.009, 1.559], [9.585, 3.87, 9.249], [9.513, 2.048, 1.369], [10.406, 9.967, 6.166], [9.669, 7.003, 0.781], [5.629, 3.796, 8.484], [2.258, 9.163, 8.446], [7.743, 10.546, 4.341], [0.608, 4.632, 2.673], [7.582, 4.572, 3.08], [10.119, 2.607, 5.139], [2.693, 1.742, 1.2], [5.75, 6.588, 5.113], [2.322, 7.629, 0.844], [5.701, 6.547, 0.526], [6.028, 1.841, 1.12], [4.903, 9.983, 6.67], [5.252, 9.762, 9.957]], "O": [[3.4, 8.748, 10.135], [1.794, 10.49, 6.655], [6.443, 10.111, 8.256], [6.04, 5.125, 1.922], [5.9, 7.746, 9.279], [6.015, 8.167, 6.369], [4.125, 1.397, 6.3], [2.639, 2.553, 9.973], [3.794, 9.859, 4.877], [4.65, 7.351, 3.694], [8.786, 0.275, 2.509], [9.095, 6.354, 6.905], [3.668, 3.949, 7.781], [8.67, 8.664, 10.272], [2.632, 0.622, 2.939], [10.217, 3.782, 0.597], [0.489, 0.673, 4.536], [3.686, 6.146, 1.081], [9.617, 6.029, 9.575], [8.996, 0.976, 5.757], [9.144, 1.821, 9.778], [0.369, 8.517, 7.885], [9.106, 10.16, 7.857], [0.063, 4.583, 4.782], [0.638, 8.633, 4.742], [3.476, 8.413, 7.026], [6.72, 9.159, 3.371], [7.604, 6.956, 1.114], [6.423, 0.511, 5.762], [6.45, 2.957, 6.762], [0.965, 6.073, 1.102], [4.348, 0.431, 0.837], [6.007, 1.269, 3.327], [8.719, 8.99, 5.342], [3.925, 6.03, 5.832], [3.977, 10.529, 8.446], [2.138, 5.596, 3.686], [6.195, 5.568, 7.064], [3.514, 2.911, 4.417], [2.198, 6.782, 9.055], [2.121, 3.645, 1.753], [9.442, 8.275, 2.478], [10.308, 2.781, 3.06], [6.881, 0.038, 0.499], [7.666, 2.931, 1.747], [7.682, 4.257, 8.698], [0.593, 0.882, 1.112], [7.679, 6.008, 4.676], [5.53, 8.517, 1.12], [9.348, 5.592, 2.572], [5.948, 2.239, 9.662], [5.741, 4.36, 4.328], [4.932, 5.256, 9.687], [0.83, 4.444, 8.483], [8.132, 3.384, 4.708], [0.569, 8.575, 0.425], [4.429, 2.868, 1.578], [1.458, 0.247, 9.16], [1.257, 6.441, 6.227], [2.448, 8.554, 2.565], [9.349, 3.23, 7.119], [1.41, 2.491, 6.108]], "Y": [[2.255, 4.52, 5.816], [4.374, 6.625, 7.935], [0.52, 9.841, 2.729], [7.784, 1.319, 7.756], [10.131, 10.271, 9.816], [2.585, 1.773, 7.993], [4.525, 9.64, 2.827], [7.739, 8.268, 8.004], [4.006, 4.661, 2.82], [2.675, 7.671, 4.83], [2.464, 4.667, 10.137], [9.698, 6.993, 4.654]]}}, "structure_relaxed_by_dft": {"cubic_cell_side_angstrom": 10.557, "positions_angstrom": {"Hf": [[5.463, 2.392, 4.985], [7.906, 4.607, 6.461], [0.379, 6.455, 7.968], [2.521, 1.022, 4.908], [7.613, 8.976, 1.563], [9.562, 3.864, 9.219], [9.493, 2.04, 1.358], [10.383, 9.94, 6.151], [9.641, 6.974, 0.777], [5.612, 3.784, 8.459], [2.248, 9.143, 8.434], [7.724, 10.519, 4.336], [0.6, 4.615, 2.656], [7.563, 4.558, 3.066], [10.09, 2.596, 5.123], [2.689, 1.733, 1.196], [5.746, 6.569, 5.084], [2.31, 7.608, 0.838], [5.678, 6.532, 0.529], [6.02, 1.837, 1.112], [4.887, 9.964, 6.661], [5.242, 9.735, 9.931]], "O": [[3.405, 8.718, 10.112], [1.786, 10.477, 6.655], [6.423, 10.087, 8.236], [6.021, 5.104, 1.913], [5.887, 7.728, 9.254], [5.986, 8.14, 6.352], [4.119, 1.394, 6.29], [2.659, 2.547, 9.946], [3.781, 9.841, 4.867], [4.646, 7.326, 3.658], [8.773, 0.265, 2.504], [9.073, 6.337, 6.893], [3.654, 3.959, 7.749], [8.636, 8.63, 10.247], [2.632, 0.627, 2.933], [10.203, 3.777, 0.598], [0.488, 0.672, 4.522], [3.675, 6.129, 1.077], [9.587, 6.005, 9.541], [8.975, 0.97, 5.745], [9.113, 1.82, 9.764], [0.354, 8.506, 7.858], [9.077, 10.142, 7.839], [0.024, 4.582, 4.78], [0.644, 8.622, 4.728], [3.458, 8.398, 7.007], [6.71, 9.119, 3.38], [7.585, 6.923, 1.116], [6.415, 0.519, 5.762], [6.433, 2.956, 6.743], [0.962, 6.05, 1.099], [4.339, 0.429, 0.839], [5.998, 1.251, 3.321], [8.699, 8.958, 5.341], [3.922, 6.018, 5.804], [3.956, 10.503, 8.432], [2.109, 5.596, 3.679], [6.186, 5.553, 7.04], [3.511, 2.91, 4.414], [2.179, 6.78, 9.044], [2.117, 3.633, 1.748], [9.428, 8.242, 2.468], [10.286, 2.765, 3.055], [6.867, 0.036, 0.51], [7.651, 2.92, 1.748], [7.654, 4.245, 8.683], [0.601, 0.885, 1.113], [7.68, 5.983, 4.664], [5.526, 8.497, 1.121], [9.319, 5.571, 2.549], [5.942, 2.216, 9.626], [5.734, 4.361, 4.32], [4.917, 5.241, 9.663], [0.832, 4.432, 8.442], [8.086, 3.345, 4.689], [0.565, 8.549, 0.41], [4.423, 2.861, 1.578], [1.446, 0.255, 9.158], [1.245, 6.443, 6.207], [2.446, 8.544, 2.552], [9.316, 3.219, 7.106], [1.397, 2.491, 6.085]], "Y": [[2.244, 4.52, 5.822], [4.371, 6.613, 7.908], [0.519, 9.814, 2.72], [7.753, 1.319, 7.745], [10.089, 10.243, 9.796], [2.566, 1.775, 7.972], [4.515, 9.626, 2.816], [7.73, 8.243, 7.967], [3.986, 4.651, 2.82], [2.673, 7.655, 4.809], [2.464, 4.655, 10.113], [9.71, 6.951, 4.657]]}}, "run_times": ["melt and quench on the learned potential PET-MAD-S 1.6 (with VASP's single points, to correct its pressure), 6 runs (96 to 104 atoms): 3,754 to 8,834 s each on 4 vCPUs (AMD EPYC, Intel Xeon).", "r²SCAN+rVV10 relaxation in VASP, 6 runs (96 to 104 atoms): 282 to 2,022 s each on 16 vCPUs (AMD EPYC, Intel Xeon).", "r²SCAN response to a field in VASP, 4 runs (96 to 104 atoms): 823 to 2,108 s each on 16 vCPUs (AMD EPYC, Intel Xeon).", "r²SCAN+rVV10 force constants in VASP, 4 runs (96 to 104 atoms): 548 to 1,080 s each on 16 vCPUs (AMD EPYC, Intel Xeon).", "r²SCAN+rVV10 elastic constants in VASP, 6 runs (96 to 104 atoms): 655 to 1,992 s each on 16 vCPUs (AMD EPYC, Intel Xeon).", "HSE06 levels in VASP, 4 runs (96 to 104 atoms): 265 to 337 s each on 16 vCPUs (AMD EPYC, Intel Xeon).", "r²SCAN optical spectrum in VASP, 4 runs (96 to 104 atoms): 811 to 2,467 s each on 16 vCPUs (AMD EPYC)."]}